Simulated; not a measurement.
{"formula": "ScUO4", "space_group": "P2_1/c", "property": "refractive index and optical absorption", "method": {"name": "r²SCAN+U by independent particles, moved to HSE06's gap, without excitons, local fields, phonons or spin–orbit coupling", "program": "dft", "known_error": "We have no test on magnets, and in our tests on 54 other crystals with direct gaps over 1.2 eV, it missed the refractive index measured below the gap by 3% on average."}, "notes": ["In a magnet one shift for all transitions is crude, and those within an ion's own shell, which colour many such crystals, are missing. With uranium, spin–orbit coupling could lower the edge by anything from almost nothing to about 1.2 eV, and no value from this spectrum is corrected for that. If p, d or f levels of uranium form a band edge, spin–orbit coupling mixes them, which can brighten a weak or forbidden transition, though not one that parity forbids, and can shrink the spread between polarisations. r²SCAN+U misplaces the f levels of uranium, so the transitions from or to them are unreliable.", "Spin–orbit coupling, which is left out, splits a partly filled f shell, and may change the gap and this spectrum markedly.", "The onsets share the error of HSE06's gap. We have no test on such magnets, and in our tests on four magnetic dioxides of actinides HSE06 missed the measured gap by 0.3 eV on average.", "The remaining notes are on the crystal's structure and ground state.", "The ground state's moments on uranium are the spins alone, without the orbital moments that spin–orbit coupling brings. The real moments on uranium, and their order, may be quite different, or they may vanish.", "In our tests on UO₂, CeO₂ and CeF₃, the gap in r²SCAN+U was about 1 to 3 eV too narrow (against the measured gaps in Chen and Kaltsoyannis, J. Phys. Chem. C 126, 11426, 2022; Lukens et al., Chemical Science, 2023; and Itoh et al., Journal of Luminescence, 2009).", "With spin–orbit coupling a gap in r²SCAN+U is usually too narrow, so it needn't be nearer the real one than the gap without.", "r²SCAN+U can choose the wrong magnetic order, or give one to a crystal that really has none."], "caution": "Some of these results are doubtful; see the notes after them.", "structure": {"cell": {"a": 5.889, "b": 4.974, "c": 6.049, "beta": 112.28}, "sites": [["Sc", "2a", 0, 0, 0], ["U", "2d", 0.5, 0, 0.5], ["O", "4e", 0.158, 0.1921, 0.3454], ["O", "4e", 0.3412, 0.6859, 0.6465]], "relaxed_in": "r²SCAN+U (U = 1 eV on uranium)", "starting_structure": "a guess, made by putting other elements into another crystal's structure, and relaxing or resizing it with learned potentials"}, "values": {"refractive_index_at_long_wavelengths": 2.07, "electronic_permittivity": 4.29, "refractive_index_at_589_nm": 2.12, "refractive_index_at_589_nm_by_polarisation": {"at 24° from c": 2.06, "along b": 2.07, "at 46° from a": 2.23}, "birefringence_at_long_wavelengths": 0.162, "birefringence_at_589_nm": 0.172, "abbe_number": 32, "onset_of_direct_absorption_at_1_per_μm_eV": 4.16, "onset_above_band_gap_eV": 0.56, "onset_of_direct_absorption_at_10_per_μm_eV": 5.31, "direct_absorption_at_589_nm_per_μm": 0, "efficiency_of_an_ideal_solar_cell_0.5_μm_thick_by_direct_absorption_percent": 0.1}, "ground_state": {"method": "r²SCAN+U", "program": "dft", "energy_above_hull_meV_per_atom": 13, "magnetic_order": "antiferromagnetic"}, "notes_on_the_results": {"notes": ["Every transition is moved up by 1.35 eV, which makes the least direct gap 3.60 eV, as in HSE06. That is also its band gap.", "The transition across r²SCAN+U's least direct gap is forbidden or nearly so: its Kane energy 2|p|²/m is under 0.01 eV. No transition at that point up to 3.0 eV higher has a mean Kane energy of 1 eV.", "Direct absorption that is under 1 per μm, but can still matter in a thick piece, begins at the least direct gap of 3.60 eV.", "Some polarisation reaches 1 per μm at 4.08 eV, but from 4.44 to 4.85 eV none does, and only at 4.99 eV do they all. The first polarisation lies nearly perpendicular to the ab plane and the last at 14° from c, 31° apart. In between, the strongest absorption falls back to 0.38 per μm, at 4.76 eV.", "Up to 11 eV, the mean ε₂, smoothed by 0.1 eV, has a peak of 6.0 at 7.9 eV.", "A weaker band lies below the main absorption, and the onset at 1 per μm may be either's.", "The remaining notes are on the crystal's structure and ground state.", "The crystal lies 13 meV per atom above another structure of this formula, one from our own calculations in space group P2_1/c too but with its atoms arranged differently."]}, "run_times": {"this_property": ["HSE06 single point with band energies, 2 runs (24 atoms, 24 k-points, bands at 5 k-points, spin-polarised): 6.0 to 8.7 min each on 16 vCPUs (AMD EPYC).", "PBEsol+U single point, 2 runs (24 atoms, 8 k-points, spin-polarised): 22 to 27 s each on 4 vCPUs (AMD EPYC).", "PBEsol+U search for the lowest filling of the orbitals (24 atoms, 8 k-points, spin-polarised, light settings): 72 s on 4 vCPUs (AMD EPYC).", "r²SCAN+U single point with independent-particle optics, 2 runs (24 atoms, 120 k-points, spin-polarised): 95 s (1 k-point for the optics, 103 empty bands) and 20 min (139 empty bands, k·p interpolation between the k-points) on 16 vCPUs.", "Together these used 9.9 vCPU-hours."]}}